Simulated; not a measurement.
{"step": "Al(CH3)3* → Al(CH3)2* + CH3*", "covered_by": "Br*, 9 in the cell, or 7.7 a nm²", "face": "Al₃Sc(111)", "about": "Part of a network of reactions for the thermal atomic layer deposition of Al3Sc on itself. The slab was cut from the crystal at rev-vdW-DF2's lattice (a = 4.094 Å), and is 7.3 Å thick, with its lowest 50% of atoms held and Al and Sc outermost. In rev-vdW-DF2 it had the lowest surface energy of 9 endings of 5 low-index faces that aren't polar, each in its smallest cell, at chemical potentials midway between those of the film's equilibria with its two neighbouring solids. In rev-vdW-DF2's tests of this slab with Cl, CO and an adatom, a finer k-mesh than the energies' moved an energy of adsorption by up to 0.03 eV (2.3%), a wider cell (where the site was the same) by 0.04 eV (2.8%), and more held layers by 0.11 eV (7.6%), where the percentages are of those energies' mean size.", "method": "Plane-wave PAW DFT in our DFT code. rev-vdW-DF2 made the structures and vibrations, from starts that learned potentials proposed, and r²SCAN+rVV10, optB88-vdW and RPBE are single points on those structures. optB88-vdW is close kin to rev-vdW-DF2, so their agreement shows little. RPBE has no dispersion, so it binds large fragments too weakly, to the slab and to each other. A star marks what is adsorbed. Energies are electronic, with no zero-point energy unless they say so. PET-MAD ran with D3 dispersion. The slab is Al48Sc16, with its lowest 32 atoms held, in a cell of 1.16 nm² by 25 Å, with a dipole correction. Its k-mesh is 2×2 shifted for structures and 3×3 shifted for energies, which are extrapolated from a Gaussian smearing of 0.2 eV. Each energy had a search for lower electronic states. rev-vdW-DF2's also tested for a magnet, and the other methods have spin only where it found one. In a bond or a structure the slab's atoms are marked (s) and the layer's (l), and z is from the slab's highest atom under the layer alone. Atoms count as bonded within 1.22 times the sum of their covalent radii plus 0.1 Å, and hollows of different stacking aren't told apart. Wavenumbers are with the slab held still, so by the reduced mass the stretch of a bond to one of its atoms is too low, by up to about half where that atom is much the lighter. The layer is held still too, so the stretch of a heavy atom's bond to one of its light atoms can be several times too low. The layer's copies are spectators, and whatever the equation names is added to them. Every structure has that same count, which stay whole on the slab but are arranged anew, and its energy is taken against the layer alone, as its own search arranged it, which needn't be the lowest way. What is added can squeeze the spectators into the rest of a small cell, which can cost more than on a wide face at this coverage. Only a metal atom that is added, bare or in a complex, may bond to spectators, and not if one of its ligands is their like. Any other bond to one counts as another species, and so as another step. Whether such a layer would form, or last at a process's temperature, isn't tested here. Each reactant and product is at its lowest found, in a cell of its own with the whole layer. But Al(CH3)3* was sought by landing the free molecule, so a lower form may lie behind a barrier. A path may pass through such a form, and the values still count from the given one.", "the_layer_alone_in_rev-vdW-DF2": {"copies_by_their_bonds": {"Br to 1 Al and 1 Sc": 6, "Br to 2 Al and 1 Sc": 3}}, "search": "The learned potential PET-MAD began 18 scans and 40 guesses with the bonds half made, tried tops in 80 further arrangements of the spectators, and refined the lowest. DFT tried 1 of its lowest paths, and a lower one may exist. Moves between sites, of the spectators too, are taken to be faster than the step.", "known_errors": ["Against 15 barriers of small molecules on Ru, Rh, Ir and NiAl, derived from measurements (three are those of functionals that match molecular beams, one of them RPBE), the mean absolute error was 0.41 eV (46% of the mean size) in rev-vdW-DF2, 0.50 (55%) in r²SCAN+rVV10, 0.35 (39%) in optB88-vdW and 0.16 (18%) in RPBE. On average rev-vdW-DF2 put the 7 from the gas 0.56 eV (77%) too low, the 5 splittings on the surface 0.29 eV (31%) too low and the 3 recombinations 0.28 eV (22%) too high. In rev-vdW-DF2, 29 differences between them of over 0.2 eV (0.87 on average) were 58% off, and 86% had the right sign. So rev-vdW-DF2 missed our pass mark (0.2 eV and 25%, with differences under 50% off and 85% right in sign). RPBE met it. Trends between faces are barely tested. No measured case had a halogen, a precursor or a large ligand, or was on Mo or a silicide.", "In all 26 whole reactions that were checked against tabulated enthalpies (of metal halides, carbonyls and RuO₄), all four methods put the way from the gaseous precursor to the film too far uphill, by a mean 1.6 to 1.9 eV a molecule (47% to 57% of the mean size). Their spread doesn't show this error, and how it's shared among the steps is unknown.", "That check is of clean faces. Among spectators only two values were checked, water's binding among O on Ru and CO's barrier to burning among O on Rh (with 0.44 of a layer, against the measured 0.5), and the mean absolute error was 0.18 eV (20% of the mean size) in rev-vdW-DF2, 0.33 (37%) in r²SCAN+rVV10, 0.18 (21%) in optB88-vdW and 0.27 (30%) in RPBE. These are too few for a pass.", "A lower arrangement may exist. A fragment that is no step's reactant has seldom had such a start.", "Of 161 random states and tops on covered faces, a search twice as long from another seed found one lower by over 0.1 eV for 29 (18%), by 1.12 eV at most, and only a higher one for 25. It found one for 1 of the 2 that had none.", "In 14 random cases with no spin in the narrower cells, VASP's r²SCAN+rVV10 gave the saddles' heights over their two ends within 0.008 eV of this program's on average (1.0% of their mean size), and 0.04 eV at worst."], "outcome": "The top is a saddle that was converged on DFT's forces, with a negative curvature along its mode. DFT relaxations from its two sides gave the structures before and after it. Those could stop at 0.05 eV/Å, so either may be a shelf and no true minimum.", "top_above_the_reactants_eV": {"covered": {"rev-vdW-DF2": 1.68, "r²SCAN+rVV10": 1.59, "optB88-vdW": 1.81, "RPBE": 2.82, "range": "1.23 eV, 62% of their mean size (0.22 eV without RPBE)"}, "clean": {"rev-vdW-DF2": 0.21, "r²SCAN+rVV10": 0.16, "optB88-vdW": 0.25, "RPBE": 0.3}}, "top_above_the_free_molecule_eV": {"covered": {"rev-vdW-DF2": 1.22, "r²SCAN+rVV10": 1.09, "optB88-vdW": 1.21, "RPBE": 3.03, "range": "1.94 eV, 118% of their mean size (0.13 eV without RPBE)", "signs": "agree"}, "clean": {"rev-vdW-DF2": -0.86, "r²SCAN+rVV10": -0.99, "optB88-vdW": -0.86, "RPBE": 0.1}}, "rise_of_the_top_from_the_clean_face_eV": {"rev-vdW-DF2": 2.08, "r²SCAN+rVV10": 2.08, "optB88-vdW": 2.06, "RPBE": 2.93, "range": "0.87 eV, 38% of their mean size (0.02 eV without RPBE)", "signs": "agree"}, "rates": {"about": "By transition-state theory, at kT/h over the highest in free energy of the top and the two sides, with no tunnelling, diffusion or count of equivalent paths. Where two fragments meet, a constant is per site, and is to be multiplied by both coverages. The adsorbate's atoms vibrate harmonically on a rigid slab, with imaginary modes and those under 50 cm⁻¹ raised to that, which understates the entropy of what is loosely bound. They leave out the layer's own vibrations and the entropy of its arrangements. The products apart have no energy here, so no rise to them is counted.", "°C": [200, 300, 400], "forward": {"rev-vdW-DF2_zero_point_change_to_the_top_eV": 0.05, "rev-vdW-DF2_prefactor_over_the_top_at_300_°C_per_s": "5.1e+09", "log10_rate_constant_per_s": {"rev-vdW-DF2": [-8.7, -5.5, -3.3], "r²SCAN+rVV10": [-7.7, -4.7, -2.6], "optB88-vdW": [-10.1, -6.7, -4.3], "RPBE": [-20.8, -15.5, -11.8], "range": [13.1, 10.8, 9.2], "range_without_RPBE": [2.4, 2.0, 1.7]}}, "from_the_gas": {"about": "Of an ideal gas that is trapped at every collision, and then either leaves or takes this step, on 15 sites a nm². It assumes a free way to where the path begins, which may be a ready hole in the layer, so the real chance may be orders of magnitude lower.", "collisions_per_site_and_s_at_10_Pa": [9500.0, 8600.0, 8000.0], "log10_chance_per_collision_if_the_way_in_is_free": {"rev-vdW-DF2": [-20.5, -18.0, -16.2], "r²SCAN+rVV10": [-19.1, -16.9, -15.3], "optB88-vdW": [-20.4, -17.9, -16.1], "RPBE": [-39.7, -33.9, -29.8], "range": [20.6, 17.0, 14.5], "range_without_RPBE": [1.4, 1.1, 0.9]}}}, "in_rev-vdW-DF2": {"apart": {"Al(CH3)3*": "it lies clear of the slab; Al to a spectator's Br"}, "along_the_path": {"before": {"eV_against_the_top_on_the_structures_mesh": -1.66, "parting_Al1–C2_Å": 1.97, "bonded": "it lies clear of the slab"}, "top": {"eV_against_the_top_on_the_structures_mesh": 0.0, "parting_Al1–C2_Å": 2.43, "bonded": "Al to 2 Al; C to 1 Al; Al to a spectator's Br"}, "after": {"eV_against_the_top_on_the_structures_mesh": -0.24, "parting_Al1–C2_Å": 3.3, "bonded": "Al to 1 Al; C to 1 Al and 1 Sc; Al to a spectator's Br"}}, "at_the_top": {"bonds_to_the_slab_Å": {"Al1–Al(s)": [2.84, 3.09], "C2–Al(s)": [2.09]}, "own_bonds_Å": {"Al1–C2": 2.43, "Al1–C6": 1.97, "Al1–C10": 1.98}, "bader_charge_e": -0.23, "bader_charges_e": {"Al1": 1.95, "C2": -0.84, "C6": -0.7, "C10": -0.69}, "work_function_eV": {"the_layer_alone": 4.85, "with_it": 4.68}, "wavenumbers_cm-1": "68i 75 107 123 138 149 173 207 209 248 289 367 378 524 557 573 632 637 659 679 706 1166 1177 1182 1370 1391 1395 1397 1405 1424 2847 2920 2922 2973 2985 2994 3036 3055 3084", "to_the_nearest_spectators_Å": ["Al1–Br(l) 2.87", "H4–Br(l) 2.44", "H3–Br(l) 2.47", "H7–Br(l) 2.75"], "structure_Å": "Al1 0.00 0.00 2.60; C2 -1.40 1.96 2.32; H3 -1.73 3.01 2.40; H4 -2.24 1.34 2.64; H5 -0.61 1.96 3.10; C6 1.36 0.55 3.92; H7 1.99 1.42 3.69; H8 2.03 -0.30 4.13; H9 0.81 0.77 4.85; C10 -1.44 -1.06 3.45; H11 -2.14 -1.61 2.81; H12 -0.94 -1.80 4.10; H13 -2.04 -0.40 4.11; Al(s) -0.81 1.90 0.31; Al(s) 0.66 -0.35 -0.14; Br(l) 1.07 -2.60 2.02; Br(l) -4.31 0.28 1.91; Br(l) -1.76 5.46 2.07; Br(l) 4.02 2.07 1.95"}}, "notes": ["Al(CH3)3* is bound differently on the clean face (Al to 2 Al and 1 Sc; C to 1 Sc; H to 1 Sc), so the two faces' values are of unlike states.", "In RPBE the reactant lies above the free molecule at this structure, so barriers and rates from that state mean little there."], "run_times": ["a search for a fragment's layers with the learned potential PET-MAD (80 atoms): 1,519 s on 16 vCPUs (AMD EPYC).", "anneals by molecular dynamics, and relaxations with a learned potential, and not DFT (73 atoms): 122 s on one shared H100.", "relaxations with a learned potential, and not DFT (73 atoms): 1 s on one shared H100.", "rev-vdW-DF2 relaxation of a slab in our DFT code, 5 runs (73 atoms): 44 to 103 s each on 16 vCPUs (AMD EPYC, Intel Xeon).", "rev-vdW-DF2 single point on a slab in our DFT code, with a search for lower electronic states, 4 runs (73 to 86 atoms): 13 to 427 s each on 16 vCPUs (AMD EPYC, Intel Xeon).", "a search for a fragment's poses with the learned potential PET-MAD (77 atoms): 816 s on 16 vCPUs (AMD EPYC).", "a search for a step's saddles with the learned potential PET-MAD, 2 runs (77 to 86 atoms): 1,167 to 1,396 s each on 16 vCPUs (AMD EPYC).", "a search for a fragment's poses among spectators with the learned potential PET-MAD (86 atoms): 912 s on 16 vCPUs (Intel Xeon).", "rev-vdW-DF2 search for a saddle and its ends in our DFT code, with the learned potential PET-MAD choosing the steps (86 atoms): 433 s on 16 vCPUs (AMD EPYC).", "r²SCAN+rVV10 single point on a slab in our DFT code, with a search for lower electronic states, 2 runs (73 to 86 atoms): 247 to 292 s each on 16 vCPUs (Intel Xeon).", "optB88-vdW single point on a slab in our DFT code, with a search for lower electronic states, 2 runs (73 to 86 atoms): 25 to 50 s each on 16 vCPUs (AMD EPYC).", "RPBE single point on a slab in our DFT code, with a search for lower electronic states, 2 runs (73 to 86 atoms): 17 to 22 s each on 16 vCPUs (AMD EPYC).", "rev-vdW-DF2 force constants of an adsorbate by finite differences in our DFT code, 3 runs (86 atoms): 312 to 797 s each on 16 vCPUs (AMD EPYC, Intel Xeon)."]}